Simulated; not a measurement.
{"formula": "Sr2Cu2TeO6Br2", "space_group": "P2_1/c", "property": "lattice thermal conductivity", "of": {"temperature_K": 300}, "method": {"name": "the phonons' Boltzmann equation with three-phonon, four-phonon and isotope scattering but none by spins, and wave-like tunnelling between branches, on forces from r²SCAN", "program": "The DFT code, phono3py 4.13 and FourPhonon 1.3, with our own scripts for the force constants", "known_error": "In our test of r²SCAN near 300 K on 44 crystals that are bonded in three dimensions, it lay typically 13% above single crystals' measured values and 50% above polycrystals', and one in ten was off by a factor of 2. None of those was a metal or a magnet, or held hydrogen."}, "notes": ["The conductivity is a mean over directions, for the perfect lattice as it is at 0 K, whether or not that survives to this temperature.", "The force constants were fitted to the forces in 70 randomly displaced supercells, with Born charges found by perturbation theory with PBEsol+U, on the crystal as relaxed in that, with a U of 7 eV on Cu.", "The forces are those of the antiferromagnetic state that was calculated, at 0 K. Heat that the spins carry is left out, and so is their scattering of phonons. That scattering would lower the lattice's part, above all where the spins are disordered. In our test at 300 K, MnF₂, MnO and MnTe, and NiO and Fe₂O₃ with a U, came out at 0.7 to 1.4 times their measured conductivities, but Cr₂O₃ at 3.4 times.", "The strongest bonds set the cubic forces' share, which says little of a loosely held atom.", "The carriers' medians are weighted by the heat that each mode carries, and that of the free path needn't be the product of the other two. These medians follow whichever modes still carry the heat, so more scattering can raise them.", "Branches are counted from the lowest at each wavevector.", "The phonons' mesh has 225 wavevectors, and a listed mode's share of the heat is that of all its equivalent wavevectors together. The modes nearest Γ also stand for the longer waves that the mesh misses, so their shares, and those of the lowest frequencies, depend on the mesh.", "Tunnelling between branches is in the conductivity, and is left out of the shares of the heat and of the medians.", "The heat capacity and the diffusivity too are the vibrations' alone.", "Wavevectors q are in the reciprocal axes of the conventional cell.", "The values leave out spin–orbit coupling.", "The remaining notes are on the crystal's structure and ground state.", "r²SCAN can choose the wrong magnetic order, or give one to a crystal that really has none."], "caution": "Some of these results are doubtful; see the notes after them.", "values": {"conductivity_W_per_m_K": 1.4, "conductivity_by_axis_W_per_m_K": null, "isotopically_pure_conductivity_W_per_m_K": 1.4, "conductivity_in_100_nm_grains_W_per_m_K": 1.1, "frequency_below_which_heat_is_carried_in_100_nm_grains_cm-1": {"50%": 71, "90%": 269}, "percent_of_heat_by_the_lowest_three_branches_in_100_nm_grains": 41, "lattice_thermal_diffusivity_mm2_per_s": 0.7, "isochoric_heat_capacity_MJ_per_m3_K": 1.92, "heat_carriers": {"median_free_path_nm": 7.4, "median_speed_km_per_s": 2.0, "median_lifetime_ps": 3.9, "percent_of_heat_capacity_that_carries_half_the_heat": 1.0}, "frequency_below_which_heat_is_carried_cm-1": {"50%": 42, "90%": 259}, "percent_of_heat_by_frequency_cm-1": {"0 to 50": 54, "50 to 100": 15, "100 to 150": 8, "150 to 200": 5, "200 to 250": 6, "250 to 300": 6, "300 to 350": 1, "over 350": 5}, "percent_of_heat_by_branch": {"1": 18, "2": 22, "3": 11, "4": 3, "5": 1, "6": 1, "7 to 78": 43}, "modes_that_carry_the_most_heat": [{"branch": 2, "at": "q = (0, 0, 1/5)", "equivalent_wavevectors": 2, "frequency_cm-1": 21, "speed_km_per_s": 2.8, "lifetime_ps": 38, "percent_of_heat": 4.1}, {"branch": 2, "at": "q = (0, 1/9, 0)", "equivalent_wavevectors": 2, "frequency_cm-1": 21, "speed_km_per_s": 2.8, "lifetime_ps": 36, "percent_of_heat": 3.8}, {"branch": 1, "at": "q = (0, 1/9, 0)", "equivalent_wavevectors": 2, "frequency_cm-1": 17, "speed_km_per_s": 2.5, "lifetime_ps": 40, "percent_of_heat": 3.4}, {"branch": 1, "at": "q = (1/5, 0, 0)", "equivalent_wavevectors": 2, "frequency_cm-1": 13, "speed_km_per_s": 2.3, "lifetime_ps": 42, "percent_of_heat": 3.0}, {"branch": 2, "at": "q = (1/5, 0, 0)", "equivalent_wavevectors": 2, "frequency_cm-1": 16, "speed_km_per_s": 2.1, "lifetime_ps": 47, "percent_of_heat": 2.9}, {"branch": 3, "at": "q = (0, 0, 1/5)", "equivalent_wavevectors": 2, "frequency_cm-1": 33, "speed_km_per_s": 4.2, "lifetime_ps": 11, "percent_of_heat": 2.7}, {"branch": 2, "at": "q = (1/5, 0, −1/5)", "equivalent_wavevectors": 2, "frequency_cm-1": 26, "speed_km_per_s": 2.6, "lifetime_ps": 29, "percent_of_heat": 2.4}, {"branch": 2, "at": "q = (1/5, 1/9, 0)", "equivalent_wavevectors": 4, "frequency_cm-1": 25, "speed_km_per_s": 2.5, "lifetime_ps": 14, "percent_of_heat": 2.1}], "heat_capacity_weighted_anharmonic_linewidth_percent_of_frequency": 3.1, "cubic_forces_at_classical_thermal_displacements_percent_of_harmonic": 15, "four_phonon_percent_of_heat_carrying_phonons_scattering": 10, "tunnelling_percent_of_conductivity": 20}, "structure": {"cell": {"a": 9.493, "b": 5.204, "c": 9.384, "beta": 95.14}, "sites": [["Sr", "4e", 0.2758, 0.1025, 0.6829], ["Cu", "4e", 0.0801, 0.5174, 0.8648], ["Te", "2a", 0, 0, 0], ["Br", "4e", 0.3885, 0.6122, 0.8367], ["O", "4e", 0.033, 0.164, 0.187], ["O", "4e", 0.1169, 0.7045, 0.0452], ["O", "4e", 0.1614, 0.1903, 0.9422]], "relaxed_in": "r²SCAN", "starting_structure": "a measured one from the Crystallography Open Database"}, "ground_state": {"method": "r²SCAN", "program": "dft", "energy_above_hull_meV_per_atom": 0, "magnetic_order": "antiferromagnetic"}, "notes_on_the_results": {"notes": ["The values by direction aren't settled, since the mesh of phonons is too coarse for them.", "The conductivity would be 10% higher without four-phonon scattering, and unchanged in the relaxation-time approximation.", "Our own correction for the longest sound waves, which phono3py's mesh samples poorly, gives 13% of the conductivity.", "The grains' walls are taken to scatter every phonon. The conductivity in grains includes 0.27 W/(m K) of tunnelling, which was calculated again with the walls' scattering added to the modes' widths.", "Tunnelling isn't calculated again for the mean values without four-phonon scattering and with one isotope of each element, but is held at 0.27 W/(m K).", "By the fitted force constants, the lowest optical mode at Γ is 45 cm⁻¹, with 69% of its kinetic energy on Br and 25% on Sr; and the lowest mode of the waves that double the cell, at q = (1/2, 0, 0), is 24 cm⁻¹, moving the atoms mostly along c, with 30% of its kinetic energy on Sr, 23% on Te, 23% on Cu and 17% on O. Under 40 cm⁻¹ the fit can be off by tens of cm⁻¹, and can hide a weak instability. A mode can be low because its atoms are heavy, so these shares needn't show which atom is held most loosely.", "A separate calculation of its harmonic spectrum, by frozen waves, found no imaginary mode at its own wavevectors.", "The remaining notes are on the crystal's structure and ground state.", "Without a U, the gap in r²SCAN of a compound with moments on an open d shell can be several times too narrow."]}, "run_times": {"this_property": ["Drawing of randomly displaced supercells: 2 s on 4 vCPUs (AMD EPYC).", "r²SCAN single point, 74 runs (spin-polarised): from 34 s (104 atoms, 4 k-points) to 2.5 min (130 atoms, 9 k-points) on 16 vCPUs (AMD EPYC), summing to 74 min.", "PBEsol+U single point, 2 runs (26 atoms, 24 k-points, spin-polarised): 45 to 48 s each on 4 vCPUs (AMD EPYC).", "PBEsol+U single point (26 atoms, 80 k-points, spin-polarised): 37 s on 16 vCPUs (AMD EPYC).", "PBEsol+U search for the lowest filling of the orbitals (26 atoms, 8 k-points, spin-polarised, light settings): 32 s on 4 vCPUs (AMD EPYC).", "PBEsol+U relaxation (26 atoms, 24 k-points, spin-polarised, 6 steps): 34 s on 16 vCPUs (AMD EPYC).", "PBEsol+U single point with band energies, 4 runs (26 atoms, 80 k-points, spin-polarised): from 40 s (bands at 15 k-points) to 73 s (bands at 77 k-points) on 16 vCPUs (AMD EPYC), summing to 3.5 min.", "PBEsol+U DFPT permittivity and Born charges with their ground state (26 atoms, 36 k-points, further k-points of its own for the field's response, spin-polarised): 2.0 min on 16 vCPUs (AMD EPYC).", "phono3py and FourPhonon, phonon Boltzmann transport with three-phonon scattering and randomly sampled four-phonon processes, after a fit of force constants to given forces (26 atoms, 225 three-phonon q-points): 8.4 min on 16 vCPUs (AMD EPYC).", "Together these used 24 vCPU-hours."]}}